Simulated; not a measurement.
{"step": "AlH(CH3)2Br* → AlH(CH3)Br* + CH3*", "face": "Al₃Ti(110)", "about": "Part of a network of reactions for the thermal atomic layer deposition of Al3Ti on itself. The slab was cut from the crystal at rev-vdW-DF2's lattice (a = 3.833, c = 8.610 Å), and is 8.1 Å thick, with its lowest 57% of atoms held and Al outermost. In rev-vdW-DF2 it had the lowest surface energy of 23 endings of 9 low-index faces that aren't polar, each in its smallest cell, at chemical potentials midway between those of the film's equilibria with its two neighbouring solids. In rev-vdW-DF2's tests of this slab with Cl, CO and an adatom, a finer k-mesh than the energies' moved an energy of adsorption by up to 0.03 eV (1.9%), a wider cell (where the site was the same) by 0.007 eV (0.5%), and more held layers by 0.07 eV (4.5%), where the percentages are of those energies' mean size.", "method": "Plane-wave PAW DFT in our DFT code. rev-vdW-DF2 made the structures and vibrations, from starts that learned potentials proposed, and r²SCAN+rVV10, optB88-vdW and RPBE are single points on those structures. optB88-vdW is close kin to rev-vdW-DF2, so their agreement shows little, and RPBE has no dispersion, so it binds large fragments too weakly. A star marks what is adsorbed. Each fragment is alone in its cell on a clean face, where a film that grows is crowded and rough. Energies are electronic, with no zero-point energy unless they say so. The slab is Al66Ti18, with its lowest 48 atoms held, in a cell of 1.40 nm² by 25 Å, with a dipole correction. Its k-mesh is 2×2 shifted for structures and 3×3 shifted for energies, which are extrapolated from a Gaussian smearing of 0.2 eV. Each energy had a search for lower electronic states. rev-vdW-DF2's also tested for a magnet, and the other methods have spin only where it found one. Wavenumbers are with the slab held still, so by the reduced mass the stretch of a bond to one of its atoms is too low, by up to about half where that atom is much the lighter. Reactants and products are each at their lowest found, and apart, from runs that aren't among those timed here. Atoms count as bonded within 1.22 times the sum of their covalent radii plus 0.1 Å, and hollows of different stacking aren't told apart.", "search": "The learned potential PET-MAD began 18 scans and 40 guesses with the bonds half made, and refined the lowest, which it also tried at 24 other places. Another learned potential climbed from 32 copies of the lowest tops. DFT tried 3 of the lowest paths, and a lower one may exist. Moves between sites and conformers are taken to be faster than the step. One calculator jumped between all these structures, which is the likely cause of any warning on its trajectory's energy.", "known_errors": ["Against 15 barriers of small molecules on Ru, Rh, Ir and NiAl, derived from measurements (three are those of functionals that match molecular beams, one of them RPBE), the mean absolute error was 0.41 eV (46% of the mean size) in rev-vdW-DF2, 0.50 (55%) in r²SCAN+rVV10, 0.35 (39%) in optB88-vdW and 0.16 (18%) in RPBE. On average rev-vdW-DF2 put the 7 from the gas 0.56 eV (77%) too low, the 5 splittings on the surface 0.29 eV (31%) too low and the 3 recombinations 0.28 eV (22%) too high. In rev-vdW-DF2, 29 differences between them of over 0.2 eV (0.87 on average) were 58% off, and 86% had the right sign. So rev-vdW-DF2 missed our pass mark (0.2 eV and 25%, with differences under 50% off and 85% right in sign). RPBE met it. Trends between faces are barely tested. No measured case had a halogen, a precursor or a large ligand, or was on Mo or a silicide.", "In all 26 whole reactions that were checked against tabulated enthalpies (of metal halides, carbonyls and RuO₄), all four methods put the way from the gaseous precursor to the film too far uphill, by a mean 1.6 to 1.9 eV a molecule (47% to 57% of the mean size). Their spread doesn't show this error, and how it's shared among the steps is unknown.", "A random 162 steps were searched again on PET-MAD alone, about three times as hard and from another seed. In rev-vdW-DF2 its top was over 0.1 eV lower (about 14% of a typical barrier) in 24, and that much higher in 11. Only 10 of the lower ones were converged saddles that lead to the products, and those were at most 0.5 eV lower.", "As a test of the program alone, VASP made r²SCAN+rVV10 single points on the same structures for 1099 steps of smaller fragments without spin. Its barriers differed from our DFT code's by a mean 0.004 eV (0.6% of their mean size), and by at most 0.03."], "outcome": "The top is a saddle that was converged on DFT's forces, with a negative curvature along its mode. DFT relaxations from its two sides gave the structures before and after it. Those could stop at 0.05 eV/Å, so either may be a shelf and no true minimum. The saddle's mode hardly changes the reacting Al–C distance, so it's mainly another motion, such as a turn, a slide or an approach to the slab.", "top_above_the_reactants_eV": {"rev-vdW-DF2": 0.24, "r²SCAN+rVV10": 0.29, "optB88-vdW": 0.27, "RPBE": 0.25, "range": "0.05 eV, 19% of their mean size (0.05 eV without RPBE)"}, "reaction_energy_eV": {"rev-vdW-DF2": -0.06, "r²SCAN+rVV10": 0.01, "optB88-vdW": -0.09, "RPBE": -0.3, "range": "0.31 eV, 270% of their mean size (0.10 eV without RPBE)", "signs": "too near zero to tell"}, "rates": {"about": "By transition-state theory, at kT/h over the highest in free energy of the top and the two sides, with no tunnelling, diffusion or count of equivalent paths. Where two fragments meet, a constant is per site, and is to be multiplied by both coverages. The adsorbate's atoms vibrate harmonically on a rigid slab, with imaginary modes and those under 50 cm⁻¹ raised to that, which understates the entropy of what is loosely bound.", "°C": [200, 300, 400], "forward": {"rev-vdW-DF2_zero_point_change_to_the_top_eV": -0.03, "rev-vdW-DF2_prefactor_over_the_top_at_300_°C_per_s": "3.1e+12", "log10_rate_constant_per_s": {"rev-vdW-DF2": [10.2, 10.6, 10.9], "r²SCAN+rVV10": [9.7, 10.2, 10.6], "optB88-vdW": [9.9, 10.3, 10.7], "RPBE": [10.1, 10.6, 10.9], "range": [0.5, 0.4, 0.3], "range_without_RPBE": [0.5, 0.4, 0.3]}}, "backward": {"rev-vdW-DF2_zero_point_change_to_the_top_eV": -0.02, "rev-vdW-DF2_prefactor_over_the_top_at_300_°C_per_s": "2.1e+11", "log10_rate_constant_per_s": {"rev-vdW-DF2": [8.3, 8.8, 9.2], "r²SCAN+rVV10": [8.6, 9.0, 9.4], "optB88-vdW": [7.6, 8.2, 8.7], "RPBE": [5.7, 6.7, 7.4], "range": [2.9, 2.3, 2.0], "range_without_RPBE": [1.0, 0.8, 0.7]}}}, "in_rev-vdW-DF2": {"apart": {"AlH(CH3)2Br*": "Al to 2 Al and 1 Ti; Br to 1 Al; C to 1 Al; H to 1 Al and 1 Ti", "AlH(CH3)Br*": "Al to 4 Al and 1 Ti; Br to 1 Al; H to 1 Al", "CH3*": "C to 1 Al"}, "along_the_path": {"before": {"eV_against_the_top_on_the_structures_mesh": -0.18, "parting_Al1–C7_Å": 1.97, "bonded": "Al to 2 Al and 1 Ti; Br to 1 Al; C to 1 Al; H to 1 Al and 1 Ti"}, "top": {"eV_against_the_top_on_the_structures_mesh": 0.0, "parting_Al1–C7_Å": 2.04, "bonded": "Al to 2 Al and 1 Ti; Br to 1 Al; H to 1 Al and 1 Ti"}, "after": {"eV_against_the_top_on_the_structures_mesh": -0.17, "parting_Al1–C7_Å": 3.31, "bonded": "Al to 2 Al and 1 Ti; Br to 1 Al; C to 1 Al; H to 1 Al and 1 Ti"}}, "at_the_top": {"bonds_to_the_slab_Å": {"Al1–Al(s)": [2.76, 2.88], "Al1–Ti(s)": [2.87], "Br2–Al(s)": [2.55], "H11–Ti(s)": [1.84], "H11–Al(s)": [1.94]}, "own_bonds_Å": {"Al1–Br2": 2.64, "Al1–C3": 2.01, "Al1–C7": 2.04, "Al1–H11": 1.91}, "bader_charge_e": -1.26, "bader_charges_e": {"Al1": 1.88, "Br2": -0.8, "C3": -0.71, "C7": -0.78}, "work_function_eV": {"clean": 4.3, "with_it": 4.36}, "d_band_centre_of_the_bonded_atoms_when_clean_eV": 1.23, "largest_move_of_a_slab_atom_Å": 0.14, "wavenumbers_cm-1": "47i 41 63 83 107 118 137 162 183 193 229 252 493 511 530 574 595 633 674 710 1168 1195 1360 1377 1383 1386 1393 2873 2887 2911 2964 2989 3000", "structure_Å": "Al1 0.00 0.00 1.58; Br2 2.10 1.27 2.57; C3 -1.25 1.18 2.63; H4 -1.20 2.28 2.55; H5 -2.30 0.88 2.49; H6 -0.96 0.94 3.67; C7 -0.18 -1.79 2.55; H8 0.68 -1.68 3.24; H9 -1.10 -1.78 3.14; H10 -0.06 -2.83 2.19; H11 1.42 -0.56 0.43; Ti(s) 0.70 -0.11 -1.20; Al(s) -0.72 -2.32 0.03; Al(s) -0.69 2.10 -0.07; Al(s) 2.09 2.06 0.14; Al(s) 2.10 -2.30 -0.11"}}, "run_times": ["a search for a fragment's poses with the learned potential PET-MAD (95 atoms): 471 s on 16 vCPUs (AMD EPYC).", "a search for a step's saddles with the learned potential PET-MAD (95 atoms): 829 s on 16 vCPUs (Intel Xeon).", "rev-vdW-DF2 search for a saddle and its ends in our DFT code, with the learned potential PET-MAD choosing the steps, 2 runs (95 atoms): 355 to 2,015 s each on 16 vCPUs (AMD EPYC, Intel Xeon).", "rev-vdW-DF2 relaxation of a slab in our DFT code (84 atoms): 22 s on 16 vCPUs (AMD EPYC).", "rev-vdW-DF2 single point on a slab in our DFT code, with a search for lower electronic states, 3 runs (84 to 95 atoms): 16 to 228 s each on 16 vCPUs (AMD EPYC).", "r²SCAN+rVV10 single point on a slab in our DFT code, with a search for lower electronic states, 2 runs (84 to 95 atoms): 87 to 130 s each on 16 vCPUs (AMD EPYC).", "optB88-vdW single point on a slab in our DFT code, with a search for lower electronic states, 2 runs (84 to 95 atoms): 23 to 40 s each on 16 vCPUs (AMD EPYC).", "RPBE single point on a slab in our DFT code, with a search for lower electronic states, 2 runs (84 to 95 atoms): 21 to 33 s each on 16 vCPUs (AMD EPYC).", "searches for saddles and their ends with a learned potential, and not DFT (95 atoms): 39 s on one shared H100.", "rev-vdW-DF2 force constants of an adsorbate by finite differences in our DFT code, 2 runs (95 atoms): 523 to 781 s each on 16 vCPUs (AMD EPYC, Intel Xeon)."]}